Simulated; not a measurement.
{"formula": "La4Bi2O9", "space_group": "P1", "property": "point defect", "of": {"defect": "N on O's site", "site": ["O", "1a", 0.8241, 0.8332, 0.1748]}, "method": {"name": "HSE06 supercell at one k-point, with the atoms held where r²SCAN left them after a search in PBEsol, and corrected for its size", "program": "VASP 6.6.1, with our DFT code for the band gap and the permittivities, and pydefect 0.10.1 for the correction"}, "notes": ["Only the nearest neighbours are listed, so longer bonds may be left out.", "In such a compound of Bi, HSE06's gap may be too wide as well as too narrow, and the levels' depths err with it.", "The remaining notes are on the crystal's structure and ground state.", "With spin–orbit coupling a gap in r²SCAN is usually too narrow, so it needn't be nearer the real one than the gap without."], "caution": "Some of these results are doubtful; see the notes after them.", "structure": {"cell": {"a": 5.815, "b": 5.842, "c": 9.325, "alpha": 108.78, "beta": 93.94, "gamma": 92.45}, "sites": [["La", "1a", 0, 0, 0], ["La", "1a", 0.0092, 0.3597, 0.723], ["La", "1a", 0.0465, 0.6783, 0.3611], ["La", "1a", 0.5638, 0.4941, 0.0176], ["Bi", "1a", 0.4609, 0.8434, 0.7441], ["Bi", "1a", 0.6219, 0.0811, 0.3179], ["O", "1a", 0.1668, 0.598, 0.5796], ["O", "1a", 0.2702, 0.1703, 0.8591], ["O", "1a", 0.2928, 0.7077, 0.9003], ["O", "1a", 0.3832, 0.7468, 0.2599], ["O", "1a", 0.7608, 0.6578, 0.844], ["O", "1a", 0.7666, 0.1747, 0.8648], ["O", "1a", 0.8241, 0.8332, 0.1748], ["O", "1a", 0.837, 0.3302, 0.2028], ["O", "1a", 0.8519, 0.0498, 0.4926]], "relaxed_in": "r²SCAN", "starting_structure": "a calculated one from the Materials Project"}, "values": {"host_band_gap_eV": 3.61, "stable_charges": null, "transition_levels": [{"charges": "+2/-1", "above_valence_band_eV": null, "below_conduction_band_eV": null}]}, "ground_state": {"method": "r²SCAN", "program": "our DFT code", "energy_above_hull_meV_per_atom": 96, "magnetic_order": "none"}, "notes_on_the_results": {"notes": ["Charges from +3 to −1 were calculated, in a supercell of 60 atoms whose images lie 10.6 Å apart. There, at one mean-value k-point, away from Γ, VASP relaxed 21 defect structures with PBEsol, and then, with r²SCAN, the best at each charge that the defect held. A relaxation stops, often at its first step in the second functional, once it is predicted to gain under 4 meV more in the first or 8 meV in the second, and that gain is counted. One that runs out of steps may have up to 50 meV left. The size correction (after Kumagai and Oba) uses a static permittivity of 11 to 25 by axis. Of three sites it is on the one that is lowest at a charge of −1, by 0.05 and 0.34 eV in PBEsol. Its other charges were started only there, and on another site its levels may differ. Of the nine sites that O has, only three were calculated.", "VASP then ran HSE06 on five of the defect's structures and on the perfect cell, with the atoms held. Those are the states that were stable in r²SCAN or might become so, and the hybrid hasn't tested any other charge. The valence-band top is the perfect cell's highest level, moved by r²SCAN's step from its k-point to the true top, and the gap of 3.6 eV is HSE06's by our DFT code. These values leave out spin–orbit coupling, which narrows the ground state's gap by 0.13 eV.", "The study in r²SCAN has these doubts. The closed shell at a charge of +1 came out unstable beside a stable open one, from whose structure it wasn't started. So a lower form or spin of it may have been missed, and its energy and levels aren't settled. The hybrid ran only on its structures, so a level beside a charge of +1 isn't settled here either.", "As the Fermi level rises through the gap, the defect's charge seems to go from +2 to −1. (+2/−1) isn't settled, and came out 1.47 eV above the valence-band top and 2.14 eV below the conduction-band bottom. It takes more than one electron at once (negative U), and there the charge +1 lies 0.12 eV higher and 0 lies 0.26 eV higher.", "Counting from the valence-band top, the study from r²SCAN's energies, in the same gap, has (+3/+2) at 0.05 eV; (+2/−1) at 1.35 eV. Not all of that study's levels are settled.", "At a charge of −1, it has 1 Bi at 2.08 Å and 3 La at 2.37 to 2.46 Å, where O had 1 Bi at 2.09 Å and 3 La at 2.41 to 2.51 Å. At a charge of +2, with one unpaired electron and 90% of the atoms' spin on one N and one O, it has 1 O at 1.32 Å, 1 Bi at 2.23 Å and 1 La at 2.58 Å, where O had 1 Bi at 2.09 Å and 3 La at 2.41 to 2.51 Å (of which 2 La are now 3.31 to 3.66 Å away), and lies 1.6 Å off the site, and one Bi atom has moved 0.9 Å away from the defect's site.", "Much of the conduction-band bottom lies on La, whose 4f levels r²SCAN misplaces, so the defect's levels are less sure than usual.", "The remaining notes are on the crystal's structure and ground state.", "The crystal's relaxation moved far from the starting structure.", "Without spin–orbit coupling, a wide gap in r²SCAN of an oxide of Bi is typically within about 10% of the measured edge of absorption."], "on_the_method": {"known_error": "Only two deep acceptors' levels were checked, which were 0.06 and 0.13 eV deeper than measured."}}, "run_times": {"this_property": ["Our DFT code, r²SCAN single point (15 atoms, 36 k-points): 20 s on 4 vCPUs (Intel Xeon 6975P-C).", "Our DFT code, HSE06 single point with band energies (15 atoms, 36 k-points, bands at 3 k-points): 2.9 min on 16 vCPUs (AMD EPYC).", "Our DFT code, r²SCAN single point with band energies (15 atoms, 75 k-points, bands at 4 k-points): 68 s on 4 vCPUs (Intel Xeon Platinum 8124M).", "Our DFT code, r²SCAN DFPT Γ-point phonons, permittivity and Born charges with their ground state (15 atoms, 36 k-points, further k-points of its own for the field's response): 65 s on 16 vCPUs (AMD EPYC).", "pydefect, finite-size charge corrections, 26 runs: 2 to 5 s each on 4 vCPUs (AMD EPYC), summing to 68 s.", "Its runs, timed or not, include those on the perfect crystal, and the semilocal search for the defect's structures."]}}